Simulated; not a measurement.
{"formula": "K3HgMn2Cl9", "space_group": "P-3m1", "property": "relaxed structure and formation energy", "method": {"name": "r²SCAN+U+rVV10 (U = 1.7 eV on Mn)", "program": "dft", "known_error": "On oxides and halides with a U in our tests, it missed measured formation enthalpies by 0.03 eV per atom and volumes by 2% on average. Its competing phases and elements may have used any of our builds. Put on one zero, their energies agreed within 0.13 meV per atom in nine of ten, but about one magnetic run in fifty ended in another state."}, "notes": ["A learned potential took the relaxation's first steps, and DFT finished it. No distortion of lower symmetry was looked for, except any that an order of spins or orbitals brings, so the crystal may be unstable against one.", "The values with spin–orbit coupling rest on a further run, with no atom moved and the spins started along c. All the others leave it out.", "The hull is built from a list of measured and predicted phases of these elements, in the same method. Most of those were relaxed by a learned potential and then loosely by DFT, which in a few left the potential's cell as it was.", "The energies of the metals with a U, and of O₂, F₂ and Cl₂, each have a shift that is fitted to measured formation enthalpies.", "A label such as K1 counts that element's sites, in the structure's order.", "The formation energy is relative to bcc K, solid Hg, Mn's fitted energy and Cl₂'s fitted energy.", "Our list of phases has no other structure of this formula, so none was compared.", "In our tests on five chlorides and bromides, the gap in r²SCAN with a U was up to 1.5 eV too narrow.", "r²SCAN+U+rVV10 can choose the wrong magnetic order, or give one to a crystal that really has none."], "values": {"formation_energy_eV_per_atom": -1.693, "energy_above_hull_meV_per_atom": 50, "band_gap_eV": 2.07, "gap_is_direct": false, "least_direct_gap_eV": 2.11, "density_g_per_cm3": 3.17, "volume_Å3_per_atom": 26.11, "magnetic_order": "antiferromagnetic", "kind_of_order_is_decided_in_this_method": true, "net_moment_μB_per_formula_unit": 0.0, "formation_energy_with_spin_orbit_eV_per_atom": -1.69, "band_gap_with_spin_orbit_eV": 2.06, "dimensions_of_bonding": 3, "is_polar": false, "nearest_neighbours_Å": {"Mn–Cl": 2.49, "Hg–Cl": 2.62, "K–Cl": 3.57}, "neighbours": {"K1": "12 Cl (6 at 3.57 and 6 at 3.58 Å) [KCl₁₂ cuboctahedron]", "K2": "12 Cl (9 at 3.59 and 3 at 3.61 Å) [KCl₁₂ cuboctahedron]", "Hg": "6 Cl at 2.62 Å [HgCl₆ octahedron]", "Mn": "6 Cl (3 at 2.49 and 3 at 2.50 Å) [MnCl₆ octahedron]", "Cl1": "2 Mn at 2.50 Å (180° apart) and 4 K (2 at 3.58 and 2 at 3.61 Å)", "Cl2": "1 Mn at 2.49 Å, 1 Hg at 2.62 Å (Mn–Cl–Hg 180°) and 4 K (1 at 3.57 and 3 at 3.59 Å)"}, "lowest_mixture_of_other_formulas": [{"formula": "KMnCl3", "space_group": "Pnma", "share_of_atoms": 0.667, "formation_energy_eV_per_atom": -1.919, "structure_is_from": "the Materials Project"}, {"formula": "KHgCl3", "space_group": "Pnma", "share_of_atoms": 0.333, "formation_energy_eV_per_atom": -1.391, "structure_is_by_analogy": true}], "energy_above_that_mixture_meV_per_atom": 50}, "structure": {"cell": {"a": 7.169, "c": 8.8}, "sites": [["K", "1a", 0, 0, 0], ["K", "2d", "1/3", "2/3", 0.3363], ["Hg", "1b", 0, 0, 0.5], ["Mn", "2d", "1/3", "2/3", 0.8412], ["Cl", "3e", 0.5, 0, 0], ["Cl", "6i", 0.1711, 0.8289, 0.6744]], "relaxed_in": "r²SCAN+U+rVV10 (U = 1.7 eV on Mn)", "before_relaxation": {"source": "a calculated one from the Alexandria database", "space_group": "P-3m1", "cell": {"a": 7.26, "c": 8.949}, "sites": [["K", "1a", 0, 0, 0], ["K", "2d", "1/3", "2/3", 0.3252], ["Hg", "1b", 0, 0, 0.5], ["Mn", "2d", "1/3", "2/3", 0.8397], ["Cl", "3e", 0.5, 0, 0], ["Cl", "6i", 0.1719, 0.8281, 0.6779]]}}, "notes_on_the_results": {"notes": ["Through its 6 Cl, Hg shares corners with 6 Mn. Through its 6 Cl, Mn shares corners with 3 Hg and 3 Mn (Mn–Cl–Mn 180°). That count leaves out K.", "Occupations of the d shells' natural orbitals, out of 1 for each spin, with U = 1.7 eV on Mn: Mn, majority 1.00 × 3, 0.99 × 2 and minority 0.10 × 2, 0.03 × 3.", "The band gap is indirect, from K to Γ. The least direct gap lies at Γ."]}, "run_times": {"relaxation_and_ground_state": ["The learned potential PET-OMat, first guess at the structure, which DFT may not use (15 atoms): 11 s on 4 vCPUs (AMD EPYC).", "r²SCAN+U+rVV10 single point, 4 runs (15 atoms, spin-polarised): from 18 s (36 k-points, light settings) to 25 s (48 k-points, light settings) on 4 vCPUs (Intel Xeon), summing to 90 s.", "r²SCAN+U+rVV10 single point, 6 runs (30 atoms, spin-polarised, light settings): from 11 s to 21 s (both of those: 24 k-points) on 16 vCPUs, summing to 99 s.", "r²SCAN+U+rVV10 relaxation, 3 runs (15 atoms, spin-polarised): from 31 s (135 k-points, 4 steps) to 38 s (4×4×4 k-mesh, 6 steps) on 16 vCPUs (Intel Xeon), summing to 1.7 min.", "r²SCAN+U+rVV10 single point with band energies, 2 runs (15 atoms, 135 k-points, spin-polarised): 18 s (bands at 11 k-points) and 28 s (bands at 25 k-points) on 16 vCPUs (Intel Xeon).", "r²SCAN+U+rVV10 single point with band energies (15 atoms, 18 k-points, bands at 8 k-points, spin-polarised): 42 s on 4 vCPUs (Intel Xeon).", "r²SCAN+U+rVV10+SOC single point with band energies (15 atoms, 18 k-points, bands at 8 k-points): 30 s on 16 vCPUs (Intel Xeon).", "Together these used 84 vCPU-minutes."]}}